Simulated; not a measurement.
{"material": "amorphous SiO₂/largely crystalline HfO₂ with an oxide layer of 75% Mo and 25% Te", "family": "dipole layers between amorphous silica and largely crystalline hafnia", "design": {"dopant": "Te", "codopant": "Mo", "share": 75}, "added_cations_1e14_per_cm2": {"Mo": 5.44, "Te": 1.81}, "method": "Learned potentials made this structure. NEP89 quenched the two films, and PET-MAD relaxed them, and then, with every mass set to 25 u, melted the middle of the stack at 5000 K, held it at 3200 K for 4.5 ps, cooled it to 1400 K in 9 ps and then to 100 K, and relaxed it. r²SCAN at 500 eV (PAW, Γ point, dipole correction) then relaxed it for up to 12 steps, towards 0.12 eV/Å. Atoms tagged 0 stayed where the potentials put them, and those tagged 2 moved as one body. The undoped stacks' and crystalline oxides' values were calculated beforehand in the DFT code, with the same PAW files. A threshold shift is the vacuum step of a blank, which is the same stack with a layer of HfO₂, less this stack's.", "check_against_measurements": "This method missed its check: for six elements, differences between mean shifts were 0.32 V off, where 0.25 was allowed and predicting no change gives 0.44. That supports a large change's direction, and not its size. The other quantities are unchecked. No measured shift was compared for Mo. No measured shift was compared for Te.", "limits": "There is no silicon channel, gate metal or fixed charge, and the layer was put at the interface by hand. The potentials have no explicit long-range electrostatics. PET-MAD's energies favour large dipoles more than r²SCAN's do, so it probably exaggerates differences between layers. The slab's free faces can set its gap. The melt's height is fixed by an assumed volume for each oxide, which the added thickness mostly repeats.", "note": "This is one small glass. Its step scatters from glass to glass by 0.6 to 1.2 V, depending on the layer, so only the mean of many is a prediction. A state's shares are as the DFT code divides it among the atoms, and another division would give other shares.", "zero_of_the_shifts": "The blank only adds HfO₂ to HfO₂, which should shift nothing, yet its vacuum step lies 0.26 ± 0.05 V from that of the stack with no layer, for an unknown cause. So the zero of these shifts is unsure by about that much, and those from the blank were mostly more negative than the measured ones.", "threshold_shift_of_all_cells_V": {"mean": -0.479, "standard_error": 0.072, "cells": 123, "mean_from_the_stack_with_no_layer": -0.195}, "r2SCAN": {"vacuum_step_hafnia_less_silica_eV": -0.613, "slab_gap_eV": 2.073, "highest_filled_state_shares": {"O": 0.95, "Si": 0.0, "Hf": 0.05, "Mo": 0.0, "Te": 0.0}, "lowest_empty_state_shares": {"O": 0.35, "Si": 0.0, "Hf": 0.0, "Mo": 0.64, "Te": 0.0}, "threshold_shift_V": -0.752, "largest_force_left_eV_per_angstrom": 0.109, "dopants": {"Mo": {"effective_coordination_number": 3.88, "oxygen_bond_angstrom": 1.791, "share_of_its_oxygens_on_Si": 0.17, "share_of_its_oxygens_on_Hf": 0.22}, "Te": {"effective_coordination_number": 3.53, "oxygen_bond_angstrom": 1.94, "share_of_its_oxygens_on_Si": 0.33, "share_of_its_oxygens_on_Hf": 0.5}}, "Si_O_Si_bridges": 45, "oxygens_on_one_Si": 6, "O_O_bonds": 0}, "structure_from_the_learned_potentials": {"cell_angstrom": [10.5, 10.5, 31.0], "elements": "O O O O O Si Si O Si Si Si Si O O O O O O Si O O O Si O Si Si O Si Si O O O O O O Si O O O O Si O O O O Si Si Si O O O Si Si Si O O O O O O O Si O O O Si O O Si Si O O Hf O O O Hf Hf O O O O Hf O O Hf O O Hf O Hf O O O Hf O O O O O Hf Hf O O O O O O O Hf O O O O O O O Hf Hf Hf Hf O O O O O Hf O O Hf Hf O O Hf Hf O O Hf Hf O Hf Hf O O O O O Mo O Mo Mo O Te O O O O O O O Mo O O O Te O O O O O Mo O O Mo", "tags": "000111011101001011000011101100111010001100010100101011000010011110001111122112112121112111222211122221122222211211121122211122222212112112111221111111111111111111111111111111", "positions_angstrom": [[0.65, 7.372, 8.809], [7.923, 1.244, 9.038], [8.606, 9.774, 6.024], [0.435, 3.532, 12.436], [2.815, 10.287, 11.044], [7.47, 7.196, 10.13], [7.054, 9.508, 6.467], [6.52, 8.467, 10.294], [8.2, 2.811, 9.415], [6.875, 3.384, 12.08], [3.577, 5.791, 7.399], [3.23, 8.839, 11.574], [9.646, 9.429, 8.332], [1.666, 3.479, 5.472], [9.002, 7.642, 10.322], [0.365, 2.667, 7.571], [9.949, 5.911, 12.595], [5.251, 6.777, 13.263], [6.63, 6.561, 7.202], [2.725, 1.775, 7.094], [2.504, 6.864, 6.8], [7.392, 6.573, 8.647], [10.132, 2.308, 11.759], [0.809, 1.274, 11.467], [7.645, 0.851, 13.131], [6.426, 0.661, 8.775], [5.698, 0.394, 10.198], [8.907, 5.188, 13.618], [10.016, 9.482, 6.764], [9.395, 3.806, 5.7], [9.086, 1.432, 12.664], [7.742, 6.205, 14.079], [5.644, 4.29, 12.543], [0.58, 0.2, 6.581], [7.426, 0.563, 14.722], [1.262, 1.297, 7.584], [8.175, 3.65, 8.013], [7.003, 2.709, 5.773], [9.542, 2.835, 10.325], [6.94, 6.154, 11.253], [0.353, 3.848, 6.424], [1.536, 0.612, 9.012], [5.041, 6.431, 7.491], [8.208, 3.97, 12.802], [3.737, 4.37, 6.654], [2.922, 6.135, 10.305], [5.783, 1.675, 6.083], [3.136, 2.977, 6.089], [6.54, 1.938, 12.687], [4.432, 2.27, 5.356], [2.254, 8.379, 12.79], [7.929, 3.869, 6.426], [5.53, 5.795, 12.005], [1.354, 0.143, 10.516], [6.676, 9.743, 8.04], [6.801, 7.912, 6.298], [5.627, 1.62, 7.717], [6.175, 0.134, 5.641], [6.692, 9.896, 17.022], [0.434, 5.36, 7.041], [0.163, 8.031, 6.347], [10.15, 8.432, 9.521], [0.413, 9.329, 10.612], [7.041, 3.332, 10.454], [3.007, 7.761, 10.378], [0.928, 6.899, 7.254], [2.892, 5.455, 8.831], [7.207, 5.324, 6.316], [6.04, 9.676, 11.228], [0.847, 5.094, 12.409], [4.323, 5.728, 10.973], [1.647, 5.543, 11.096], [10.335, 2.56, 20.195], [1.574, 0.11, 23.632], [10.319, 8.215, 25.642], [6.785, 3.93, 21.764], [6.836, 7.772, 20.431], [3.322, 1.527, 24.115], [3.308, 1.249, 21.995], [10.338, 3.979, 21.681], [6.823, 0.157, 25.586], [5.086, 8.84, 20.087], [10.32, 6.775, 24.118], [8.289, 9.078, 19.6], [6.91, 1.96, 17.687], [8.567, 5.066, 21.518], [5.07, 7.89, 23.828], [1.594, 1.228, 20.013], [1.532, 10.363, 21.465], [8.484, 3.719, 19.997], [5.071, 9.363, 25.217], [8.582, 5.362, 23.632], [3.321, 0.158, 25.588], [8.568, 7.888, 23.83], [3.318, 2.487, 20.394], [6.902, 9.267, 21.794], [8.621, 6.582, 20.205], [6.817, 8.216, 25.644], [5.071, 2.641, 23.825], [6.822, 5.406, 25.587], [5.071, 4.113, 25.215], [1.602, 5.075, 21.49], [8.257, 7.927, 16.099], [10.324, 5.406, 25.592], [3.321, 5.408, 25.59], [3.322, 8.218, 25.642], [8.582, 0.11, 23.632], [1.573, 5.36, 23.633], [10.323, 0.156, 25.59], [10.45, 7.642, 20.273], [10.434, 6.49, 21.982], [8.571, 2.639, 23.83], [6.76, 6.469, 22.006], [10.213, 9.214, 21.55], [3.397, 6.514, 21.889], [1.57, 7.888, 23.831], [6.905, 7.403, 18.278], [3.302, 7.815, 20.299], [3.32, 6.778, 24.117], [6.819, 6.777, 24.118], [1.571, 9.363, 25.217], [5.024, 1.187, 20.029], [5.033, 3.661, 19.909], [5.244, 6.322, 19.92], [5.076, 0.114, 23.631], [10.323, 2.966, 25.639], [8.572, 9.362, 25.217], [6.819, 2.967, 25.641], [1.574, 2.638, 23.828], [1.574, 4.112, 25.217], [8.57, 10.448, 21.466], [3.323, 2.966, 25.641], [1.614, 8.912, 19.965], [5.088, 5.018, 21.528], [6.82, 1.529, 24.116], [3.292, 9.251, 21.76], [8.571, 1.254, 19.977], [8.574, 4.112, 25.216], [5.069, 10.342, 21.509], [6.826, 1.289, 21.93], [6.809, 2.494, 20.248], [10.322, 1.525, 24.115], [5.072, 5.363, 23.631], [3.352, 3.942, 21.838], [1.741, 5.42, 13.722], [7.21, 10.009, 12.309], [2.932, 5.897, 16.241], [8.54, 8.609, 17.672], [1.325, 7.716, 15.495], [2.997, 8.016, 16.47], [1.528, 5.025, 15.563], [1.607, 6.446, 19.989], [5.543, 6.1, 17.883], [5.746, 6.489, 15.93], [2.44, 9.341, 17.344], [1.669, 3.686, 19.969], [1.234, 10.477, 14.553], [9.79, 4.668, 14.885], [9.85, 8.767, 13.59], [4.027, 7.352, 18.018], [7.633, 0.818, 16.605], [10.02, 7.796, 18.104], [4.757, 9.114, 12.035], [8.011, 4.649, 17.312], [6.484, 7.533, 14.555], [8.856, 2.347, 15.902], [10.308, 1.251, 21.936], [10.146, 2.921, 18.125], [0.355, 5.177, 16.966], [9.138, 10.368, 17.261], [0.97, 8.888, 14.065], [1.892, 3.392, 15.625], [4.094, 8.633, 15.315], [9.406, 3.828, 16.793]]}, "structure_after_r2SCAN": {"cell_angstrom": [10.5, 10.5, 31.0], "elements": "O O O O O Si Si O Si Si Si Si O O O O O O Si O O O Si O Si Si O Si Si O O O O O O Si O O O O Si O O O O Si Si Si O O O Si Si Si O O O O O O O Si O O O Si O O Si Si O O Hf O O O Hf Hf O O O O Hf O O Hf O O Hf O Hf O O O Hf O O O O O Hf Hf O O O O O O O Hf O O O O O O O Hf Hf Hf Hf O O O O O Hf O O Hf Hf O O Hf Hf O O Hf Hf O Hf Hf O O O O O Mo O Mo Mo O Te O O O O O O O Mo O O O Te O O O O O Mo O O Mo", "tags": "000111011101001011000011101100111010001100010100101011000010011110001111122112112121112111222211122221122222211211121122211122222212112112111221111111111111111111111111111111", "positions_angstrom": [[0.65, 7.372, 8.809], [7.923, 1.244, 9.038], [8.606, 9.774, 6.024], [0.511, 3.513, 12.392], [2.874, 10.252, 10.985], [7.489, 7.189, 10.13], [7.054, 9.508, 6.467], [6.513, 8.441, 10.297], [8.238, 2.802, 9.415], [6.97, 3.369, 12.122], [3.577, 5.791, 7.399], [3.297, 8.825, 11.558], [9.646, 9.429, 8.332], [1.666, 3.479, 5.472], [9.012, 7.658, 10.324], [0.365, 2.667, 7.571], [10.064, 5.889, 12.639], [5.422, 6.794, 13.299], [6.63, 6.561, 7.202], [2.725, 1.775, 7.094], [2.504, 6.864, 6.8], [7.392, 6.573, 8.647], [10.21, 2.288, 11.719], [0.904, 1.261, 11.475], [7.742, 0.813, 13.115], [6.426, 0.661, 8.775], [5.718, 0.388, 10.205], [9.046, 5.125, 13.655], [10.016, 9.482, 6.764], [9.395, 3.806, 5.7], [9.165, 1.4, 12.607], [7.869, 6.123, 14.116], [5.75, 4.284, 12.592], [0.58, 0.2, 6.581], [7.615, 0.476, 14.696], [1.262, 1.297, 7.584], [8.175, 3.65, 8.013], [7.003, 2.709, 5.773], [9.615, 2.795, 10.278], [7.008, 6.127, 11.249], [0.353, 3.848, 6.424], [1.536, 0.612, 9.012], [5.041, 6.431, 7.491], [8.326, 3.933, 12.818], [3.737, 4.37, 6.654], [3.005, 6.111, 10.317], [5.783, 1.675, 6.083], [3.136, 2.977, 6.089], [6.635, 1.923, 12.734], [4.432, 2.27, 5.356], [2.32, 8.367, 12.769], [7.929, 3.869, 6.426], [5.62, 5.787, 12.047], [1.402, 0.123, 10.509], [6.676, 9.743, 8.04], [6.801, 7.912, 6.298], [5.627, 1.62, 7.717], [6.175, 0.134, 5.641], [6.917, 9.782, 17.01], [0.434, 5.36, 7.041], [0.163, 8.031, 6.347], [10.163, 8.439, 9.522], [0.442, 9.324, 10.612], [7.121, 3.322, 10.493], [3.107, 7.735, 10.365], [0.928, 6.899, 7.254], [2.892, 5.455, 8.831], [7.207, 5.324, 6.316], [6.078, 9.668, 11.229], [0.948, 5.064, 12.412], [4.387, 5.696, 11.027], [1.721, 5.544, 11.1], [10.616, 2.422, 20.243], [1.866, -0.059, 23.668], [10.61, 8.046, 25.679], [7.072, 3.781, 21.812], [7.083, 7.624, 20.441], [3.613, 1.358, 24.152], [3.592, 1.085, 22.017], [10.619, 3.833, 21.722], [7.115, -0.012, 25.623], [5.349, 8.719, 20.118], [10.611, 6.606, 24.155], [8.379, 9.017, 19.505], [7.167, 1.833, 17.7], [8.852, 4.953, 21.548], [5.362, 7.721, 23.865], [1.873, 1.076, 20.052], [1.809, 10.208, 21.494], [8.768, 3.61, 20.043], [5.363, 9.194, 25.254], [8.874, 5.192, 23.669], [3.612, -0.011, 25.625], [8.859, 7.718, 23.867], [3.606, 2.336, 20.424], [7.19, 9.101, 21.819], [8.901, 6.502, 20.236], [7.109, 8.047, 25.681], [5.362, 2.472, 23.862], [7.114, 5.237, 25.624], [5.363, 3.944, 25.252], [1.892, 4.915, 21.528], [8.43, 7.778, 16.128], [10.615, 5.238, 25.629], [3.613, 5.239, 25.626], [3.613, 8.049, 25.679], [8.874, -0.059, 23.669], [1.865, 5.191, 23.67], [10.615, -0.014, 25.626], [10.776, 7.473, 20.267], [10.728, 6.339, 21.995], [8.863, 2.47, 23.866], [7.04, 6.311, 22.021], [10.449, 9.068, 21.483], [3.68, 6.346, 21.94], [1.862, 7.719, 23.868], [7.103, 7.249, 18.284], [3.598, 7.665, 20.366], [3.611, 6.609, 24.154], [7.11, 6.608, 24.155], [1.863, 9.194, 25.254], [5.323, 1.052, 20.076], [5.324, 3.536, 19.942], [5.473, 6.2, 19.949], [5.367, -0.055, 23.668], [10.615, 2.797, 25.676], [8.863, 9.193, 25.254], [7.111, 2.798, 25.678], [1.866, 2.469, 23.865], [1.865, 3.943, 25.254], [8.834, 10.315, 21.515], [3.615, 2.797, 25.678], [1.922, 8.758, 20.008], [5.37, 4.867, 21.565], [7.112, 1.36, 24.153], [3.574, 9.092, 21.816], [8.852, 1.128, 20.021], [8.866, 3.943, 25.253], [5.349, 10.195, 21.548], [7.111, 1.132, 21.972], [7.093, 2.366, 20.304], [10.614, 1.356, 24.152], [5.364, 5.194, 23.668], [3.641, 3.775, 21.871], [1.88, 5.34, 13.713], [7.284, 9.996, 12.267], [3.114, 5.807, 16.236], [8.746, 8.53, 17.688], [1.48, 7.604, 15.483], [3.151, 7.902, 16.504], [1.699, 4.945, 15.556], [1.919, 6.279, 20.01], [5.731, 5.994, 17.894], [5.891, 6.421, 15.947], [2.514, 9.179, 17.389], [1.948, 3.538, 20.004], [1.331, 10.382, 14.622], [9.944, 4.589, 14.901], [9.933, 8.704, 13.657], [4.23, 7.243, 18.033], [7.851, 0.707, 16.585], [10.234, 7.732, 18.152], [4.802, 9.132, 12.06], [8.222, 4.478, 17.361], [6.687, 7.479, 14.629], [9.087, 2.236, 15.893], [10.593, 1.096, 21.972], [10.384, 2.807, 18.152], [0.551, 5.076, 16.973], [9.37, 10.259, 17.2], [1.066, 8.807, 14.1], [2.077, 3.315, 15.594], [4.227, 8.601, 15.385], [9.624, 3.69, 16.821]]}, "run_times": ["melt and quench of 2 cells with the learned potential PET-MAD, 64 runs (174 atoms): 2,649 to 7,517 s each on 4 vCPUs (AMD EPYC, Intel Xeon).", "r²SCAN relaxation, 128 runs (174 atoms): 119 to 996 s each on 16 vCPUs (AMD EPYC, Intel Xeon).", "HSE06 single point, 4 runs (174 atoms): 611 to 1,104 s each on 16 vCPUs (AMD EPYC, Intel Xeon)."]}